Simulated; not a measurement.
{"formula": "Fe2HfSnO6", "space_group": "P1", "property": "band gap and magnetic moments under pressure", "method": {"name": "r²SCAN+U (U = 2.5 eV on Fe), from cells of slightly less and more volume with the shape and atoms relaxed, at 0 K", "program": "dft", "known_error": "In our tests of r²SCAN on nine mostly stiff crystals without moments, the gap's dE/d ln V was on average 1.0 eV from the measured one and its dE/dP 7 meV per GPa, though a soft crystal's error per GPa can be many times that, and those tests say nothing of a magnet's slopes."}, "notes": ["The slopes leave out spin–orbit coupling, which can change them.", "The remaining notes are on the crystal's structure and ground state.", "In our tests on oxides, the gap in r²SCAN with a U missed measured ones by 0.5 eV on average, and was about as often too wide as too narrow.", "r²SCAN+U can choose the wrong magnetic order, or give one to a crystal that really has none."], "caution": "The crystal's structure or ground state is in some doubt; see the notes after the results.", "values": {"gap_slope_with_pressure_meV_per_GPa": 14.1, "gap_slope_with_log_volume_eV": -2.62, "least_direct_gap_slope_with_log_volume_eV": -3.44, "log_moment_slope_with_log_volume": 0.08, "hydrostatic_bulk_modulus_GPa": 186}, "structure": {"cell": {"a": 5.285, "b": 5.34, "c": 5.64, "alpha": 61.88, "beta": 62.25, "gamma": 60.59}, "sites": [["Fe", "1a", 0, 0, 0], ["Fe", "1a", 0.4991, 0.5002, 0.5089], ["Hf", "1a", 0.2154, 0.2005, 0.3702], ["Sn", "1a", 0.7098, 0.7017, 0.8765], ["O", "1a", 0.0895, 0.8137, 0.6639], ["O", "1a", 0.3274, 0.5838, 0.1792], ["O", "1a", 0.4103, 0.0816, 0.6842], ["O", "1a", 0.6028, 0.9247, 0.1608], ["O", "1a", 0.8142, 0.4233, 0.6647], ["O", "1a", 0.9273, 0.3187, 0.1628]], "relaxed_in": "r²SCAN+U (U = 2.5 eV on Fe)", "starting_structure": "a calculated one from the Alexandria database"}, "ground_state": {"method": "r²SCAN+U", "program": "dft", "energy_above_hull_meV_per_atom": 35, "band_gap_eV": 2.05, "band_gap_with_spin_orbit_eV": 2.05, "magnetic_order": "ferrimagnetic"}, "notes_on_the_results": {"notes": ["With 2% less and more volume (steps of 0.02 in ln V), and the shape and atoms relaxed, in the same magnetic order, the pressure changes by +3.87 and −3.55 GPa, which is a bulk modulus of 186 GPa. Each 1% of volume changes a by 0.24%, b by 0.31% and c by 0.40%, and the angles too.", "The r²SCAN+U gap changes by +52 meV when squeezed and by −53 meV when stretched, so dE/d ln V is −2.62 eV and dE/dP is 14.1 meV per GPa.", "The least direct gap changes by +69 meV when squeezed and by −69 meV when stretched, so its dE/d ln V is −3.44 eV and its dE/dP is 18.6 meV per GPa.", "The integral of the spin density's size, which is 0.78 μB per atom, changes by −0.16% when squeezed and by +0.15% when stretched, so d ln m/d ln V is 0.08.", "The remaining notes are on the crystal's structure and ground state.", "The lowest calculated mixture of competing phases rests on the fitted energy of Fe, with which that metal's compounds are usually off by 0.1 eV for each of its atoms, and seldom by over 0.3. Alloys and other metal-rich compounds of Fe are left out in r²SCAN+U, and one of them might lower the mixture.", "Its opposed Fe moments are equal, as in an antiferromagnet, and it counts as ferrimagnetic only because no symmetry relates their sites."]}, "run_times": {"this_property": ["r²SCAN+U relaxation in a fixed cell, 9 runs (10 atoms, 7×7×7 k-mesh, spin-polarised): from 34 s (1 step) to 2.5 min (5 steps) on 16 vCPUs (AMD EPYC), summing to 15 min.", "r²SCAN+U single point with band energies, 3 runs (10 atoms, 7×7×7 k-mesh, bands at 127 k-points, spin-polarised): 30 to 47 s each on 16 vCPUs, summing to 1.8 min.", "Together these used 4.6 vCPU-hours."]}}